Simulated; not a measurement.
{"material": "amorphous Zr₄₂Te₅₈ oxide", "nominal_atomic_percent": {"O": 66.67, "Te": 19.33, "Zr": 14.0}, "how_its_cells_were_made": "The learned potential PET-MAD-S 1.6 cooled 6 melts of about 100 atoms (starting temperature 3300 to 3800 K) at 73 to 83 K/ps, with its pressure corrected to DFT's, to 45% of their starting temperature, and then to 300 K in a few ps. VASP, in r²SCAN+rVV10 without spin, then relaxed each glass's atoms and volume at 0 K. Springs kept the hot anions from pairing. So fast a quench leaves more disorder than a real glass has, and the composition may really crystallise or unmix.", "cell": "Number 5 of 6. One cell's values scatter about the glass's.", "atoms_in_the_cell": {"O": 66, "Te": 19, "Zr": 14}, "structure": {"method": "A learned potential's quench, last relaxed in r²SCAN+rVV10 by our DFT code.", "cubic_cell_side_angstrom": 11.456, "positions_angstrom": {"O": [[1.41, 5.29, 0.48], [7.96, 2.0, 2.0], [4.54, 4.44, 5.98], [3.64, 4.07, 1.36], [10.39, 8.86, 10.38], [8.63, 3.94, 4.12], [6.53, 9.6, 2.38], [10.67, 0.08, 0.03], [2.73, 10.56, 4.01], [7.32, 4.43, 1.02], [2.27, 8.13, 2.94], [8.49, 8.93, 0.94], [1.86, 1.39, 4.97], [11.12, 0.19, 3.38], [7.38, 1.16, 4.41], [8.62, 11.06, 2.87], [4.2, 0.27, 11.14], [3.25, 7.24, 11.45], [0.92, 2.44, 7.06], [2.42, 1.27, 1.94], [3.15, 5.97, 7.76], [3.28, 2.87, 7.84], [7.78, 4.3, 9.84], [1.71, 9.82, 10.58], [5.21, 11.11, 4.01], [1.25, 7.15, 9.53], [3.39, 3.23, 3.88], [9.83, 10.09, 5.24], [7.86, 6.89, 11.12], [0.78, 4.27, 9.46], [0.83, 2.45, 0.02], [4.91, 7.88, 6.64], [1.78, 11.13, 7.33], [5.04, 1.57, 2.28], [10.21, 2.24, 5.2], [9.68, 3.45, 11.29], [10.33, 8.75, 2.71], [6.88, 0.39, 0.41], [5.2, 4.45, 8.89], [10.85, 5.21, 5.36], [2.03, 4.91, 5.49], [1.61, 7.77, 6.3], [10.51, 5.79, 10.86], [4.48, 1.63, 5.53], [7.19, 9.85, 5.2], [7.95, 1.44, 9.71], [6.4, 6.67, 8.84], [6.83, 1.93, 7.16], [7.62, 7.23, 2.54], [10.65, 2.38, 2.13], [0.98, 10.28, 1.83], [1.09, 4.1, 2.74], [4.95, 10.61, 7.14], [6.89, 5.25, 6.3], [6.09, 9.4, 10.83], [3.94, 9.65, 1.64], [10.54, 2.49, 9.14], [8.63, 7.75, 5.0], [9.9, 5.65, 1.92], [3.23, 2.85, 10.3], [3.14, 8.98, 8.54], [5.68, 2.72, 11.06], [0.47, 7.72, 0.87], [10.07, 11.16, 8.74], [6.08, 5.02, 3.63], [7.73, 11.07, 7.35]], "Te": [[1.24, 9.02, 8.98], [1.42, 6.04, 6.9], [9.49, 10.53, 10.42], [2.82, 4.75, 2.91], [0.25, 9.78, 3.54], [6.68, 8.24, 0.92], [0.99, 2.37, 9.52], [5.84, 11.22, 10.4], [6.18, 3.91, 5.15], [9.62, 3.98, 5.79], [8.53, 1.25, 7.92], [0.63, 0.72, 6.29], [3.67, 9.31, 6.72], [4.71, 2.65, 9.08], [3.84, 9.13, 3.43], [8.59, 9.13, 6.31], [2.43, 5.83, 10.48], [6.54, 5.63, 10.42], [9.96, 4.43, 9.62]], "Zr": [[7.93, 5.26, 2.65], [5.18, 6.0, 7.35], [9.31, 1.46, 3.48], [7.65, 2.59, 0.1], [3.85, 2.14, 0.73], [6.66, 0.28, 2.57], [10.05, 7.44, 0.59], [2.14, 8.74, 0.85], [8.38, 9.07, 3.38], [0.44, 0.9, 1.45], [6.18, 0.31, 5.89], [3.62, 0.99, 3.75], [11.21, 4.26, 1.18], [2.82, 3.06, 5.96]]}}, "density": {"method": "The volume that VASP's r²SCAN+rVV10 gave after the learned potential's quench.", "known_error": "It was 4% from the measured density (root mean square) in 45 oxide glasses and dense films.", "g_per_cm3": 5.26}, "thermal_conductivity": {"method": "Calculated by the harmonic theory of Allen and Feldman, in r²SCAN+rVV10 without spin, by our plane-wave PAW DFT code. That relaxed the cell's atoms again at its volume, to 0.003 eV/Å, and found its force constants by perturbation theory, at 500 eV and Γ. They were interpolated to 4×4×4 wavevectors, with the long-ranged forces of the Born charges. A mode's diffusivity sums its couplings to the others by the heat flux, and we gave that sum's delta function a Gaussian's standard deviation of 1 meV, which is four spacings of the lower half of the modes. The modes have Bose–Einstein statistics, and the structure is frozen at every temperature. Anharmonicity, the long free paths of sound waves, any electrons' heat and a film's interfaces are left out.", "known_error": "It usually reads low, and it failed its check on films. For about 55 bulk oxide glasses at room temperature, it gave a median 0.8 of the measured value, and 0.65 to 1.1 for eight in ten. About a quarter of those were measured as diffusivities, which we multiplied by our own heat capacities. For 19 oxide and nitride films the median was 0.8 too, but that range was 0.5 to 1.6, and it predicted the changes between one laboratory's films no better than assuming none. In–Zn and In–Ga–Zn oxides read 0.45 to 0.75, and no oxide of Hf or Zr could be checked. Other temperatures are nearly unchecked, and the cold values can be much lower still, as Si₃N₄'s was at 100 K.", "at_300_k_w_per_m_k": 0.56, "along_x_y_and_z_at_300_k_w_per_m_k": [0.557, 0.571, 0.552], "by_temperature_w_per_m_k": {"100 K": 0.295, "150 K": 0.396, "200 K": 0.469, "250 K": 0.522, "300 K": 0.56, "400 K": 0.608, "500 K": 0.636, "600 K": 0.652}}, "dielectric_response": {"method": "Perturbation theory in r²SCAN+rVV10 by our DFT code, on a shifted 2×2×2 mesh, with the ions' part from the harmonic modes at Γ. One soft mode can dominate that part in a cell.", "known_error": "These weren't themselves checked against measurements. In 356 oxide cells both constants were a median 2% above those of a method in VASP, whose static constant erred by about 25% against measured oxides. That one was 1.6 to 1.8 times too high for five of nine films with much La or Zr, and only 0.4 to 0.6 of the four highest measured constants, those of Nb₂O₅, SrTa₂O₆, LaLuO₃ and a bismuth borate.", "electronic_dielectric_constant": 4.34, "static_dielectric_constant": 16.9, "mean_born_charges_e": {"O": -2.27, "Te": 4.03, "Zr": 5.22}}, "run_times": ["r²SCAN+rVV10 relaxation, perturbation theory with a field and Allen–Feldman sums in our DFT code (99 atoms): 791 s on 16 vCPUs (AMD EPYC)."]}